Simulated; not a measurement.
{"formula": "Mn2Ni9In", "space_group": "P4/mmm", "property": "magnetic ground state among collinear orders", "method": {"name": "r²SCAN", "program": "dft", "known_error": "On metals of V to Ni other than oxides and halides in our tests, it told rightly whether a magnet has a net moment or is an antiferromagnet in 82 of 96, made strong magnets' net moments 14% too large on average, and gave moments to 13 of 22 that have no magnetic order. Its competing phases and elements may have used any of our builds. Put on one zero, their energies agreed within 0.13 meV per atom in nine of ten, but about one magnetic run in fifty ended in another state."}, "notes": ["The moments are spins alone, and a site's is that within a sphere whose radius is about 0.4 of its atom's shortest bond.", "A label such as Ni1 counts that element's sites, in the structure's order.", "Moments that are too large can reverse the polarisation's sign, as they do in iron.", "In our tests r²SCAN made most magnetic metals' net moments too large, a few by over half. A weak moment can be several times too large, and even a large one may not be real."], "caution": "Some of these results are doubtful; see the notes after them.", "values": {"magnetic_order": "ferromagnetic", "kind_of_order_is_decided_in_this_method": false, "net_moment_μB_per_formula_unit": 12.04, "magnetisation_T": 1.0, "site_moments_μB": {"Mn": 3.54, "Ni1": 0.34, "Ni2": 0.76, "Ni3": 0.73, "Ni4": 0.56, "In": -0.03}, "spin_polarisation_at_fermi_level_percent": -29, "list_of_orders": [{"order": "parallel spins", "energy_meV_per_magnetic_atom": 0}, {"order": "spins opposed in none of the Mn–Mn pairs at 3.48 Å, none at 3.61 Å and all at 7.27 Å", "energy_meV_per_magnetic_atom": 3.2}, {"order": "spins opposed in all of the Mn–Mn pairs at 3.48 Å, none at 3.61 Å and none at 7.27 Å", "energy_meV_per_magnetic_atom": 40}, {"order": "spins opposed in none of the Mn–Mn pairs at 3.48 Å, 1/4 at 3.61 Å and none at 7.27 Å", "energy_meV_per_magnetic_atom": 42}]}, "structure": {"cell": {"a": 3.609, "c": 10.746}, "sites": [["Mn", "2g", 0, 0, 0.3382], ["Ni", "1c", 0.5, 0.5, 0], ["Ni", "2e", 0, 0.5, 0.5], ["Ni", "2h", 0.5, 0.5, 0.3376], ["Ni", "4i", 0, 0.5, 0.1777], ["In", "1a", 0, 0, 0]], "relaxed_in": "r²SCAN", "starting_structure": "a calculated one from the Alexandria database"}, "ground_state": {"method": "r²SCAN", "program": "dft", "energy_above_hull_meV_per_atom": 32}, "notes_on_the_results": {"notes": ["By their coarse meshes of k-points, the list's energies can be several meV off.", "The polarisation is averaged over about 0.1 eV, and is negative since it favours the minority spin.", "The magnetic order is undecided, since the lowest states are too close to rank with confidence. One of them has opposed spins and no net moment, and the values are for another.", "This is the lowest state found from 14 collinear starts. The list's distances and energies, per magnetic atom, are from rougher runs with fewer k-points, on the structure relaxed from parallel spins. With the two compared states relaxed and with the full k-points, the best other state lies 3.5 meV per magnetic atom higher. The list leaves out further states, from +56 up. The atoms that count as magnetic here are all of the Mn and 8/9 of the Ni."]}}